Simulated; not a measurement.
{"formula": "TaNb12In3", "space_group": "Pmmm", "property": "Bader charges", "method": {"name": "r²SCAN, with Bader's analysis of the density", "program": "our DFT code", "known_error": "In our tests on over 100 crystals, our DFT code's and VASP's mean charges of an element differed by 0.01 e in the median, and by about 0.3 e at most, in perchlorates, where our DFT code's match a calculation with all the electrons."}, "notes": ["Sites are numbered by element in the order of the structure's list, and are given only where an element's atoms differ by 0.05 e or more.", "A Bader charge is not an oxidation state: in a salt it's usually smaller, and in an alloy it also counts how the atoms share the space.", "Our own script averages the atoms' charges, and gives any maximum of the density on a bond between two like atoms of a non-metal or metalloid to those atoms.", "Electrons between the atoms, as in an electride, count as an atom's unless the density has a maximum there.", "The values leave out spin–orbit coupling."], "values": {"mean_charges_e": {"Ta": -0.37, "Nb": 0.24, "In": -0.85}, "charges_of_unlike_sites_e": {"In1": -0.78, "In2": -0.88}, "mean_basin_volumes_Å3": {"Ta": 19.9, "Nb": 17.9, "In": 21.1}}, "structure": {"cell": {"a": 5.279, "b": 5.327, "c": 10.583}, "sites": [["Ta", "1a", 0, 0, 0], ["Nb", "2k", 0.2417, 0.5, 0], ["Nb", "2l", 0.2473, 0.5, 0.5], ["Nb", "2s", 0.5, 0, 0.1215], ["Nb", "2s", 0.5, 0, 0.3742], ["Nb", "4u", 0, 0.2428, 0.2461], ["In", "1c", 0, 0, 0.5], ["In", "2t", 0.5, 0.5, 0.2497]], "relaxed_in": "r²SCAN", "starting_structure": "a calculated one from the Alexandria database"}, "ground_state": {"method": "r²SCAN", "program": "our DFT code", "energy_above_hull_meV_per_atom": 4, "magnetic_order": "none"}, "run_times": {"this_property": ["Our DFT code, r²SCAN single point with Bader charges (16 atoms, 294 k-points): 37 s on 16 vCPUs (AMD EPYC)."]}}